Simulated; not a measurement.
{"formula": "CaYBiSe4", "space_group": "P2/m", "property": "Seebeck coefficient against doping and temperature", "of": {"carriers": "electrons"}, "method": {"name": "Boltzmann equation at a constant relaxation time, on HSE06's bands with spin–orbit coupling, as our own script fitted them to its levels and r²SCAN's", "program": "The DFT code and BoltzTraP2 26.3.1", "known_error": "In our only tests with gaps over 1 eV in r²SCAN, on three oxides and TiCoSb, whose gaps reach 2.2 eV, it fell short of all 14 measured coefficients, typically by a third."}, "notes": ["BoltzTraP2 interpolated the bands from 523 k-points that symmetry leaves distinct, and misses further points near the edges by about 1 meV.", "Each mass is that of one parabolic band with as many electrons and the same conductivity or Seebeck coefficient.", "While one sign of carrier conducts, the coefficient depends on how the relaxation time changes with energy, and not on its length. The second set of values has scattering in proportion to the density of states, which in doped crystals missed measurements by more, nearly always falling short, and sometimes had the wrong sign.", "The highest power factor is sought among the dopings of 10¹⁷ to 10²¹ per cm³ that give the coefficient the carriers' own sign, and leave the Fermi level within 0.5 eV of the gap.", "Doping only moves the Fermi level in the static crystal's bands, which is crude at 10²¹ per cm³. Phonon drag and polarons are left out, and whether the crystal can be so doped or so heated isn't calculated."], "caution": "Some of these results are doubtful; see the notes after them.", "structure": {"cell": {"a": 7.087, "b": 4.145, "c": 7.121, "beta": 108.45}, "sites": [["Ca", "1a", 0, 0, 0], ["Y", "1g", 0.5, 0, 0.5], ["Bi", "1f", 0, 0.5, 0.5], ["Se", "2m", 0.2541, 0, 0.7457], ["Se", "2n", 0.262, 0.5, 0.2529]], "relaxed_in": "r²SCAN+rVV10", "starting_structure": "a calculated one, made by putting other elements into a structure from the Materials Project or the Crystallography Open Database and relaxing it with the learned potential PET-OMat"}, "values": {"net_doping_per_cm3": [1e+18, 1e+19, 1e+20, 1e+21], "seebeck_coefficient_microvolt_per_K": {"300 K": [-483, -289, -117, -31], "600 K": [-570, -372, -182, -57], "900 K": [-620, -422, -229, -81]}, "seebeck_coefficient_with_scattering_by_density_of_states_microvolt_per_K": {"300 K": [-427, -235, -89, 8], "600 K": [-524, -328, -146, 1], "900 K": [-571, -373, -181, -16]}, "seebeck_coefficient_by_axis_microvolt_per_K": {"best conducting": {"300 K": [-485, -290, -119, -39], "600 K": [-574, -376, -188, -69], "900 K": [-629, -431, -239, -93]}, "second": {"300 K": [-483, -288, -116, -12], "600 K": [-565, -367, -176, -30], "900 K": [-607, -409, -214, -53]}, "third": {"300 K": [-443, -247, -66, -70], "600 K": [-554, -359, -200, -105], "900 K": [-678, -483, -309, -130]}}, "conductivity_over_relaxation_time_1e18_per_ohm_m_s": {"300 K": [0.061, 0.6, 5.8, 44], "600 K": [0.057, 0.57, 5.6, 42], "900 K": [0.053, 0.53, 5.2, 40]}, "conductivity_over_relaxation_time_by_axis_1e18_per_ohm_m_s": {"best conducting": {"300 K": [0.096, 0.96, 9.4, 83], "600 K": [0.093, 0.92, 9.1, 80], "900 K": [0.089, 0.89, 8.7, 76]}, "second": {"300 K": [0.083, 0.83, 8.0, 45], "600 K": [0.077, 0.77, 7.4, 42], "900 K": [0.069, 0.69, 6.6, 39]}, "third": {"300 K": [0.003, 0.029, 0.19, 4.8], "600 K": [0.0021, 0.02, 0.17, 4.2], "900 K": [0.0022, 0.021, 0.21, 3.8]}}, "undoped_seebeck_coefficient_microvolt_per_K": {"900 K": -222}, "undoped_seebeck_coefficient_with_scattering_by_density_of_states_microvolt_per_K": {"900 K": -440}, "undoped_seebeck_coefficient_by_axis_microvolt_per_K": {"best conducting": {"900 K": -480}, "second": {"900 K": -370}, "third": {"900 K": 950}}, "undoped_conductivity_over_relaxation_time_1e18_per_ohm_m_s": {"900 K": 0.00035}, "undoped_conductivity_over_relaxation_time_by_axis_1e18_per_ohm_m_s": {"best conducting": {"900 K": 0.00049}, "second": {"900 K": 0.00039}, "third": {"900 K": 0.00016}}, "undoped_carriers_of_each_sign_per_cm3": {"900 K": 4000000000000000.0}, "fermi_level_above_the_conduction_band_bottom_eV": {"300 K": [-0.08, -0.02, 0.07, 0.36], "600 K": [-0.22, -0.09, 0.05, 0.34], "900 K": [-0.37, -0.19, 0.0, 0.32]}, "conductivity_mass_in_electron_masses": {"300 K": [0.46, 0.47, 0.48, 0.64], "600 K": [0.49, 0.49, 0.51, 0.67], "900 K": [0.53, 0.53, 0.54, 0.71]}, "seebeck_mass_in_electron_masses": {"300 K": [0.93, 0.93, 0.94, 1.0], "600 K": [0.9, 0.9, 0.89, 0.97], "900 K": [0.89, 0.89, 0.89, 0.95]}, "highest_power_factor_over_relaxation_time_1e10_W_per_m_K2_s": {"300 K": 8.2, "600 K": 19, "900 K": 32}, "doping_at_that_power_factor_per_cm3": {"300 K": 7e+19, "600 K": 1e+20, "900 K": 3e+20}, "seebeck_coefficient_at_that_power_factor_microvolt_per_K": {"300 K": -140, "600 K": -156, "900 K": -148}, "gap_of_these_bands_eV": 1.64}, "ground_state": {"method": "r²SCAN+rVV10", "program": "dft", "energy_above_hull_meV_per_atom": 26, "magnetic_order": "none"}, "notes_on_the_results": {"notes": ["The bands are r²SCAN's, corrected by a fit to HSE06's own levels at 55 k-points. Near the edges the fit misses a point that is left out of it by about 4 meV, on average.", "The bands have a gap of 1.64 eV, against a gap of 1.27 eV in r²SCAN with spin–orbit coupling.", "Within 0.3 eV of their bottom, the conduction bands have minima at Γ (one valley), at the zone-boundary point k = (0, 0, 0.5) (one valley, 0.26 eV higher) and at the zone-boundary point k = (0.5, 0, 0) (one valley, 0.29 eV higher). Here k is in the reciprocal axes of the conventional cell. Valleys with a barrier of under 15 meV between them count as one.", "The undoped values hang on the gap, and the coefficient above all on the assumption that electrons and holes have the same relaxation time. At 900 K they hold only for a perfect crystal, since a real one's defects can outnumber so few carriers. At 900 K the coefficient can be tens of μV/K off, since the sums count no state over 18 kT from the Fermi level. At 300 and 600 K the gap is too wide for the sums to give them.", "The values without an axis are for grains of all orientations side by side. In so low a symmetry the axes are the conductivity's principal ones, which are found anew at each doping and temperature. It can conduct under 5% as well along the third as it does at best, so the coefficient there is of little use.", "The remaining notes are on the crystal's structure and ground state.", "Spin–orbit coupling narrows the gap in r²SCAN+rVV10 little, if at all. In our tests on such compounds of Pb, Bi or Po, that gap was typically 20 to 30% narrower than HSE06's, which may itself be too wide."]}, "run_times": {"this_property": ["r²SCAN single point, 2 runs (7 atoms): 10 s (54 k-points) and 16 s (210 k-points) on 4 vCPUs (AMD EPYC).", "r²SCAN single point with band energies, 2 runs (7 atoms, 54 k-points): 11 s (bands at 34 k-points) and 23 s (bands at 115 k-points) on 4 vCPUs (AMD EPYC).", "r²SCAN+SOC single point with band energies, 7 runs (7 atoms, 54 k-points): from 7 s (bands at 10 k-points) to 48 s (bands at 109 k-points) on 16 vCPUs, summing to 2.9 min.", "Gaussian-process model of a hybrid's correction to the bands, 3 runs: 1 to 2 s each on 4 vCPUs (Intel Xeon), summing to 4 s.", "HSE06+SOC single point with band energies, 2 runs (7 atoms, 16 k-points, light settings): 81 s (bands at 25 k-points) and 2.7 min (bands at 20 k-points) on 16 vCPUs.", "BoltzTraP2, band interpolation and Boltzmann transport (7 atoms, 7 bands, 523 irreducible k-points): 5 s on 4 vCPUs (Intel Xeon).", "BoltzTraP2, band interpolation and search for valleys (7 atoms, 7 bands, 523 irreducible k-points): 4 s on 4 vCPUs (Intel Xeon).", "Together these used 1.9 vCPU-hours."]}}